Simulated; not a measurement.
{"formula": "HgCd3Se4", "space_group": "Pmn2_1", "property": "point defect", "of": {"defect": "In on Cd's site", "site": ["Cd", "4b", 0.25, 0.6665, 0.0006]}, "method": {"name": "DD-RSH-CAM supercell at one k-point, with the atoms held where r²SCAN+rVV10 left them after a search in PBEsol, and corrected for its size", "program": "VASP 6.6.1, with our DFT code for the band gap and the permittivities, and pydefect 0.10.1 for the correction", "known_error": "Seventeen donors' levels were 0.19 eV from measured ones on average, but the six deeper than 0.1 eV were 0.4 off and the worst 1.7."}, "notes": ["Charges from +1 to −1 were calculated, in a supercell of 48 atoms whose images lie 10.3 Å apart. There, at one mean-value k-point, away from Γ, VASP relaxed twelve defect structures with PBEsol, and then, with r²SCAN+rVV10, the best at each charge that the defect held. A relaxation stops, often at its first step in the second functional, once it is predicted to gain under 4 meV more in the first or 8 meV in the second, and that gain is counted. One that runs out of steps may have up to 50 meV left. The size correction (after Kumagai and Oba) uses a static permittivity of 11.6 to 12.4 by axis. Of two sites it is on the one that is lowest at a charge of +1, by 0.00 eV in PBEsol. Its other charges were started only there, and on another site its levels may differ.", "Only the nearest neighbours are listed, so longer bonds may be left out.", "A shallow level's depth isn't the hybrid's own, since the model takes its mass and permittivity from the study in r²SCAN.", "The remaining notes are on the crystal's structure and ground state.", "Without spin–orbit coupling, a narrow gap in r²SCAN+rVV10 of a compound of Sb, Te, Hg or Tl can be too wide as well as too narrow.", "With spin–orbit coupling a gap in r²SCAN+rVV10 is usually too narrow, so it needn't be nearer the real one than the gap without."], "caution": "Some of these results are doubtful; see the notes after them.", "values": {"host_band_gap_eV": 1.56, "stable_charges": [1, 0], "transition_levels": [{"charges": "+1/0", "above_valence_band_eV": 1.56, "below_conduction_band_eV": 0.0, "kind": "shallow donor"}]}, "structure": {"cell": {"a": 8.643, "b": 7.488, "c": 7.061}, "sites": [["Hg", "2a", 0, 0.1661, 0], ["Cd", "2a", 0, 0.8335, 0.5008], ["Cd", "4b", 0.25, 0.6665, 0.0006], ["Se", "2a", 0, 0.1665, 0.6222], ["Se", "2a", 0, 0.8311, 0.1261], ["Se", "4b", 0.2485, 0.6658, 0.626]], "relaxed_in": "r²SCAN+rVV10", "starting_structure": "a calculated one from the Alexandria database"}, "ground_state": {"method": "r²SCAN+rVV10", "program": "our DFT code", "energy_above_hull_meV_per_atom": 11, "magnetic_order": "none"}, "notes_on_the_results": {"notes": ["VASP then ran DD-RSH-CAM on two of the defect's structures and on the perfect cell, with the atoms held. Those are the states that were stable in r²SCAN or might become so, and the hybrid hasn't tested any other charge. The valence-band top is the perfect cell's highest level, moved by r²SCAN's step from its k-point to the true top, and the gap of 1.6 eV is DD-RSH-CAM's by our DFT code. These values leave out spin–orbit coupling, which narrows the ground state's gap by 0.11 eV. DD-RSH-CAM's share of exact exchange falls from 100% at short range to 14% at long range, which is the inverse of the crystal's electronic permittivity, and is half way between at 0.4 Å.", "As the Fermi level rises through the gap, the defect's charge goes from +1 to 0. (+1/0) is shallow: no deeper state of its electron was found, and a hydrogen-like model with a calculated band mass of 0.088 free-electron masses binds it by under 0.01 eV. No negative state was found to be stable in the gap.", "Counting from the valence-band top, the study from r²SCAN+rVV10's energies, in HSE06's gap of 1.1 eV, has (+1/0) shallow, under 0.01 eV from the conduction-band bottom by a hydrogen-like model.", "At a charge of +1, it has 4 Se at 2.59 Å, where Cd had 4 Se at 2.64 Å.", "Another form of this crystal is 1 meV per atom lower, so this one may be unstable to a distortion that this supercell can't hold.", "The remaining notes are on the crystal's structure and ground state.", "The ground state's band edges weren't searched for again with spin–orbit coupling, so its gap with that may be too wide."]}, "run_times": {"this_property": ["Our DFT code, r²SCAN DFPT permittivity and Born charges with their ground state (16 atoms, 96 k-points, further k-points of its own for the field's response): 2.7 min on 16 vCPUs (AMD EPYC).", "Our DFT code, RPA@r²SCAN dielectric matrix at one q-point with its ground state (16 atoms, 2 k-points, 1,906 empty bands, 150 eV screening cutoff): 1.9 min on 16 vCPUs (AMD EPYC).", "Our DFT code, DD-RSH-CAM single point (16 atoms, 36 k-points): 2.9 min on 32 vCPUs (AMD EPYC).", "Our DFT code, r²SCAN single point, 2 runs (16 atoms): 14 s (24 k-points) and 29 s (96 k-points) on 4 vCPUs (AMD EPYC).", "Our DFT code, r²SCAN single point with band energies (16 atoms, 54 k-points, bands at 90 k-points): 44 s on 16 vCPUs (AMD EPYC).", "Our DFT code, r²SCAN single point with band energies (16 atoms, 54 k-points, bands at 4 k-points): 20 s on 4 vCPUs (AMD EPYC).", "Our DFT code, HSE06 single point (16 atoms, 36 k-points): 2.6 min on 32 vCPUs (AMD EPYC).", "Our DFT code, r²SCAN single point with band energies (16 atoms, 54 k-points, bands at 4 k-points): 40 s on 4 vCPUs (AMD EPYC).", "Our DFT code, r²SCAN DFPT Γ-point phonons, permittivity and Born charges with their ground state (16 atoms, 96 k-points, further k-points of its own for the field's response): 5.3 min on 16 vCPUs (AMD EPYC).", "pydefect, finite-size charge corrections, 14 runs: 2 to 3 s each on 4 vCPUs (AMD EPYC), summing to 32 s.", "Its runs, timed or not, include those on the perfect crystal, and the semilocal search for the defect's structures."]}}